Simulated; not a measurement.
{"formula": "Eu3Pd2", "space_group": "R-3", "property": "orbital make-up of the electronic states", "method": {"name": "r²SCAN, with Löwdin's projections of the states", "program": "our DFT code", "known_error": "In our tests on 61 crystals, our DFT code and VASP agreed within 0.05 eV on a centre and 1 point on a share nine times in ten, but another choice of orbitals often changes a share by 10 to 60% of itself, and typically moves a centre by 0.1 eV, or by 0.3 for an early metal's d and 0.7 for a metal's p."}, "notes": ["Our DFT code projects the states on free atoms' orbitals, made orthogonal by Löwdin's method, and our own script averages over energy, so counts and shares are approximate.", "A shell's centre is the mean energy of the middle 80% of its filled states, over all its element's atoms, and its marks are the means around their 10% and 90% points. Its count includes its share of the bonds, so a formally empty shell has one too.", "Energies are from the Fermi level, and states are counted down to −12 eV, or −17 for Eu 5d. A shell may have gaps between its marks, so its centre is a mean and needn't be a level. Weight in a distant band can pull a mark far out, and the centre too.", "Densities of states are of both spins, and are converged to about 5%, except beside narrow peaks and in dips. Those at the Fermi level are averaged over about 0.1 eV, so beside a steep edge they take in its tail.", "The rest of the states lies in shells that aren't named, such as most elements' outer s, or in no orbital, as between the atoms. Most metals' empty p shells aren't projected on, so their neighbours' counts and shares take in part of that weight.", "The d shell of Eu is wide enough to take in part of the neighbours' states, so its weight in the filled states and at the Fermi level can be too high.", "These states are calculated without spin–orbit coupling, which would split Eu 4f.", "The remaining notes are on the crystal's structure and ground state.", "r²SCAN puts Eu's filled 4f levels too high, which narrows the gap of a compound of divalent Eu or closes it, and its volume can be 5% too small.", "r²SCAN can choose the wrong magnetic order in a metal."], "caution": "The crystal's structure or ground state is in some doubt; see the notes after the results.", "structure": {"cell": {"a": 9.116, "c": 17.274}, "sites": [["Eu", "3a", 0, 0, 0], ["Eu", "6c", 0, 0, 0.2037], ["Eu", "18f", 0.0126, 0.2573, 0.5937], ["Pd", "18f", 0.0227, 0.6082, 0.5657]], "relaxed_in": "r²SCAN", "starting_structure": "a measured one from the Crystallography Open Database"}, "values": {"filled_shells": {"Eu 5d": {"electrons_per_atom": 1.4, "centre_eV": -1.91, "lower_mark_eV": -3.5, "upper_mark_eV": -0.3}, "Eu 4f": {"electrons_per_atom": 6.8, "centre_eV": -0.36, "lower_mark_eV": -0.5, "upper_mark_eV": -0.2}, "Pd 4d": {"electrons_per_atom": 9.3, "centre_eV": -3.01, "lower_mark_eV": -3.6, "upper_mark_eV": -2.4}}, "states_at_the_fermi_level_per_eV_per_atom": 0.76, "mean_states_per_eV_per_atom_in_ranges_from_the_fermi_level": {"−1.5 to 0 eV": 3.16, "−0.3 to 0 eV": 4.5, "0 to 0.3 eV": 0.58, "0 to 1.5 eV": 0.84}, "shares_at_the_fermi_level_percent": {"Eu 5d": 45, "Eu 4f": 32, "Pd 4d": 6, "the rest": 17}, "states_at_the_fermi_level_per_eV_per_atom_of_its_element": {"Eu 5d": 0.57, "Eu 4f": 0.4, "Pd 4d": 0.12}}, "ground_state": {"method": "r²SCAN", "program": "our DFT code", "energy_above_hull_meV_per_atom": 0, "magnetic_order": "ferromagnetic"}, "notes_on_the_results": {"notes": ["Within 1.5 eV of the Fermi level the density of states, per eV and atom and averaged over about 0.1 eV, is highest (14.43) at −0.35 eV. It stays above half of that from −0.47 to −0.23 eV. Within 1.5 eV of the Fermi level it is lowest (0.38) at −0.80 eV.", "The remaining notes are on the crystal's structure and ground state.", "Learned potentials relaxed some other structures of this formula and put them higher, and DFT didn't calculate them, so one may still be lower."]}, "run_times": {"this_property": ["Our DFT code, r²SCAN single point with density of states (15 atoms, 5×5×5 k-mesh, 9×9×9 k-mesh for the density of states, spin-polarised): 2.9 min on 16 vCPUs (AMD EPYC)."]}}